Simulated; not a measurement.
{"formula": "C2H2CdClN3", "space_group": "C2/c", "property": "Bader charges", "method": {"name": "r²SCAN+rVV10, with Bader's analysis of the density", "program": "our DFT code", "known_error": "In our tests on over 100 crystals, our DFT code's and VASP's mean charges of an element differed by 0.01 e in the median, and by about 0.3 e at most, in perchlorates, where our DFT code's match a calculation with all the electrons."}, "notes": ["Sites are numbered by element in the order of the structure's list, and are given only where an element's atoms differ by 0.05 e or more.", "A Bader charge is not an oxidation state: in a salt it's usually smaller, and in an alloy it also counts how the atoms share the space.", "Our own script averages the atoms' charges, and gives any maximum of the density on a bond between two like atoms of a non-metal or metalloid to those atoms.", "The remaining notes are on the crystal's structure and ground state.", "The gap in r²SCAN+rVV10 is typically 20 to 30% too narrow, by our tests."], "structure": {"cell": {"a": 8.71, "b": 13.616, "c": 11.737, "beta": 93.35}, "sites": [["Cd", "4e", 0, 0.1278, 0.25], ["Cd", "8f", 0.1568, 0.2151, 0.6454], ["C", "8f", 0.0752, 0.4515, 0.2721], ["C", "8f", 0.1198, 0.3503, 0.9868], ["C", "8f", 0.2369, 0.1142, 0.036], ["N", "4e", 0, 0.301, 0.25], ["N", "8f", 0.0681, 0.2978, 0.8954], ["N", "8f", 0.1179, 0.357, 0.2853], ["N", "8f", 0.1735, 0.3013, 0.8186], ["N", "8f", 0.2074, 0.1456, 0.1413], ["H", "8f", 0.0522, 0.3592, 0.0599], ["H", "8f", 0.1526, 0.4891, 0.7939], ["H", "8f", 0.1572, 0.0693, 0.9854], ["Cl", "4e", 0, 0.9294, 0.25], ["Cl", "8f", 0.184, 0.133, 0.4424]], "relaxed_in": "r²SCAN+rVV10", "starting_structure": "a measured one from the Crystallography Open Database"}, "values": {"mean_charges_e": {"Cd": 1.27, "C": 0.46, "N": -0.59, "H": 0.13, "Cl": -0.67}, "charges_of_unlike_sites_e": {"N1": -0.22, "N2": -0.77, "N3": -0.78, "N4": -0.21, "N5": -0.78}, "mean_basin_volumes_Å3": {"Cd": 15.7, "C": 11.0, "N": 11.6, "H": 5.6, "Cl": 31.1}}, "ground_state": {"method": "r²SCAN+rVV10", "program": "our DFT code", "energy_above_hull_meV_per_atom": 197, "magnetic_order": "none"}, "run_times": {"this_property": ["Our DFT code, r²SCAN+rVV10 single point with Bader charges (54 atoms, 63 k-points): 42 s on 16 vCPUs (AMD EPYC)."]}}